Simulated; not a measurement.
{"formula": "Eu2MgSi2O7", "space_group": "P-42_1m", "property": "magnetic ground state among collinear orders", "method": {"name": "r²SCAN", "program": "dft", "known_error": "On compounds whose moments are Eu's in our tests, it told rightly whether a magnet has a net moment or is an antiferromagnet in 40 of 65, gave a net moment to 25 of the 51 antiferromagnets, and gave moments to all 6 that have no magnetic order. Its competing phases and elements may have used one too. Put on one zero, their energies agreed within 0.13 meV per atom in nine of ten, but about one magnetic run in fifty ended in another state."}, "notes": ["The moments are spins alone, and a site's is that within a sphere whose radius is about 0.4 of its atom's shortest bond.", "r²SCAN can make the volume of a compound of divalent Eu 5% too small.", "r²SCAN puts europium's filled 4f states too high, so the real gap may be much wider than r²SCAN's."], "caution": "Some of these results are doubtful; see the notes after them.", "values": {"magnetic_order": "ferromagnetic", "kind_of_order_is_decided_in_this_method": false, "net_moment_μB_per_formula_unit": 14.0, "magnetisation_T": 0.99, "site_moments_μB": {"Eu": 6.78}, "list_of_orders": [{"order": "parallel spins", "energy_meV_per_magnetic_atom": 0}, {"order": "spins opposed in none of the Eu–Eu pairs at 3.72 Å, none at 4.23 Å and all at 5.15 Å", "energy_meV_per_magnetic_atom": 0.7}, {"order": "spins opposed in none of the Eu–Eu pairs at 3.72 Å, half at 4.23 Å and none at 5.15 Å", "energy_meV_per_magnetic_atom": 1.1}, {"order": "spins opposed in none of the Eu–Eu pairs at 3.72 Å, half at 4.23 Å and all at 5.15 Å", "energy_meV_per_magnetic_atom": 1.4}, {"order": "spins opposed in all of the Eu–Eu pairs at 3.72 Å, half at 4.23 Å and all at 5.15 Å", "energy_meV_per_magnetic_atom": 3.1}]}, "measured": ["Measured: saturation moment per atom 1.1 μB (powder, M(H) up to 9 T at 1.8 K)."], "structure": {"cell": {"a": 7.999, "c": 5.15}, "sites": [["Eu", "4e", 0.1644, 0.6644, 0.4912], ["Mg", "2a", 0, 0, 0], ["Si", "4e", 0.3608, 0.8608, 0.0557], ["O", "2c", 0, 0.5, 0.8395], ["O", "4e", 0.359, 0.859, 0.744], ["O", "8f", 0.0795, 0.1896, 0.801]], "relaxed_in": "r²SCAN", "starting_structure": "a measured one from the Crystallography Open Database"}, "ground_state": {"method": "r²SCAN", "program": "dft", "energy_above_hull_meV_per_atom": 0}, "notes_on_the_results": {"notes": ["By their coarse meshes of k-points, the list's energies can be several meV off.", "The magnetic order is undecided, since the lowest states are too close to rank with confidence. One of them has opposed spins and no net moment, and the values are for another.", "This is the lowest state found from 11 collinear starts. The list's distances and energies, per Eu, are from rougher runs with fewer k-points, on the structure relaxed from parallel spins. With the full k-points, and relaxed only where that promised a gain, the best other state lies 0.7 meV per Eu higher. The gap depends on the order: in r²SCAN and on the same k-points, another state, with opposed spins and no net moment, has a gap that is 0.12 eV wider. The list leaves out further states, from +2.0 up."]}}